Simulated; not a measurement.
{"material": "amorphous Ta₇₃Al₂₇ oxide", "family": "optical oxide films and glasses", "design": {"base": "Ta", "second": "Al", "second_percent": 27, "third": null, "third_percent": 0, "fourth": null, "fourth_percent": 0}, "nominal_atomic_percent": {"Al": 8.36, "O": 69.04, "Ta": 22.6}, "method": "One cell of this glass, which learned potentials quenched from the melt and DFT then relaxed. One cell's values scatter about the glass's. Springs kept the hot anions from pairing. So fast a quench leaves more disorder than a real glass has, and the composition may really crystallise or unmix. VASP then calculated the cells in r²SCAN+rVV10 at one k-point, without spin. A cell counts as relaxed if no force is over 0.15 eV/Å. A learned potential proposes how the ions follow a strain or a field, and directions in which it slides are pinned. That can leave one cell's modulus a fifth too high. The moduli are Voigt's averages, an upper bound. Neighbours are counted within 1.32 times the cation's usual distance to its three nearest anions, and their means are over the cations. The mean bond length averages each kind of bond's median. The formation energy is from the elements' crystals and molecules, whose runs had their own cutoff and k-meshes, with no correction. The electrons' responses are plain r²SCAN's. The spectrum is of independent electrons on a finer mesh, with the empty bands raised by HSE06's shift. Tauc's line is fitted where α is 30,000 to 200,000 per cm, and no gap is given where it ends well below the cells' lowest transitions. The index is at 633 nm, from ε∞ in a finite field, with that spectrum's dispersion.", "check_against_measurements": {"summary": "Against measurements on dense films and bulk glasses of oxides and oxynitrides, this method's mean error, and its root-mean-square error in a change, were: density 1% low and 5% (45 cases); Young's modulus 18% low and 21% (29 cases); index 1% high and 3% (34 cases); dielectric constant κ 3% low and 37% (76 cases); Tauc gap 13% low and 23% (31 cases, and 1 with no value). Over amorphous materials of all sorts, they were 1% high and 2% for 50 bond lengths, and 1% high and 13% for 53 coordination numbers. No formation energy or thermal conductivity was compared.", "properties": {"density": {"bar": "met", "least_change_taken_as_resolved": "12%"}, "Young's modulus": {"bar": "missed, with an error in a change of 21% (23% among films), against a bar of 11% and 64% for predicting no change", "least_change_taken_as_resolved": "26%"}, "refractive index": {"bar": "missed, with an error in a change of 4.1% among films, against a bar of 3.5% and 19% for predicting no change", "least_change_taken_as_resolved": "7%"}, "dielectric constant κ": {"bar": "missed, with an error in a change of 37% (45% among films), against a bar of 15% and 90% for predicting no change", "least_change_taken_as_resolved": "57%"}, "Tauc gap": {"bar": "missed, with an error in a change of 23%, against a bar of 9% and 39% for predicting no change", "least_change_taken_as_resolved": "26%"}, "mean bond length": {"bar": "missed, with an error in a change of 2.7% among films, against a bar of 2% and 22% for predicting no change", "least_change_taken_as_resolved": "4%"}, "mean coordination number": {"bar": "missed, with an error in a change of 13% (15% among films), against a bar of 10% and 69% for predicting no change", "least_change_taken_as_resolved": "17%"}}}, "atoms_in_the_cell": {"Al": 8, "O": 67, "Ta": 22}, "density_g_per_cm3": 6.782, "youngs_modulus_gpa": 93.387, "mean_coordination": 5.367, "mean_bond_length_angstrom": 1.915, "formation_energy_ev_per_atom": -3.046, "static_dielectric_constant": 13.223, "refractive_index": 1.991, "tauc_gap_ev": 4.752, "bulk_modulus_gpa": 69.288, "shear_modulus_gpa": 36.612, "electronic_dielectric_constant": 3.822, "hse06_gap_between_levels_at_gamma_ev": 4.584, "failures": [], "structure_from_the_learned_potential": {"cubic_cell_side_angstrom": 10.909, "positions_angstrom": {"Al": [[1.747, 8.377, 9.156], [6.702, 8.454, 0.669], [5.02, 10.393, 2.062], [4.55, 8.647, 7.069], [5.205, 3.307, 0.629], [7.09, 10.62, 5.886], [1.231, 10.639, 0.842], [3.704, 5.939, 4.972]], "O": [[8.707, 7.511, 8.021], [5.109, 7.763, 0.369], [4.697, 0.777, 3.124], [9.972, 10.39, 9.272], [10.519, 1.842, 8.619], [10.203, 0.126, 3.124], [7.608, 10.622, 4.211], [8.56, 4.809, 1.583], [10.088, 1.277, 5.636], [6.286, 1.202, 6.344], [7.364, 5.759, 6.47], [9.094, 2.554, 3.073], [2.214, 6.766, 9.746], [8.915, 8.606, 2.31], [4.089, 4.8, 8.276], [3.764, 2.774, 1.522], [4.791, 6.392, 3.585], [10.465, 6.076, 6.574], [0.424, 0.97, 10.773], [5.854, 4.57, 1.924], [8.768, 0.37, 0.865], [0.285, 3.407, 4.993], [3.496, 8.886, 8.606], [9.528, 2.988, 0.043], [10.197, 8.559, 5.981], [1.493, 8.644, 4.972], [6.942, 6.982, 1.678], [6.324, 3.454, 7.319], [1.169, 2.405, 2.631], [0.993, 9.52, 7.751], [3.642, 2.678, 4.546], [1.583, 3.514, 7.433], [6.458, 2.851, 4.202], [10.252, 6.645, 3.69], [3.04, 6.286, 1.646], [1.244, 0.945, 7.036], [5.463, 7.322, 7.9], [3.508, 10.057, 6.331], [2.495, 0.139, 1.89], [9.723, 6.718, 0.927], [0.789, 4.945, 0.801], [4.756, 8.995, 3.107], [7.373, 7.609, 4.133], [5.117, 2.594, 9.772], [4.19, 2.171, 7.25], [6.716, 2.452, 1.245], [6.694, 9.929, 1.676], [4.47, 5.012, 0.05], [7.785, 5.115, 3.798], [4.78, 4.768, 5.792], [0.126, 9.347, 1.087], [1.913, 9.891, 10.183], [1.97, 5.978, 4.989], [7.25, 5.316, 8.937], [2.744, 1.127, 9.187], [2.363, 3.671, 10.134], [8.289, 10.182, 7.092], [5.924, 9.251, 5.953], [9.342, 3.74, 7.162], [8.064, 8.715, 10.526], [9.856, 5.32, 9.378], [5.401, 10.891, 8.567], [7.774, 1.524, 9.161], [1.709, 0.667, 4.443], [10.866, 8.015, 9.456], [4.194, 7.479, 5.714], [4.536, 10.492, 0.354]], "Ta": [[5.874, 5.542, 7.709], [8.504, 10.358, 2.611], [0.87, 0.389, 8.848], [2.509, 5.406, 0.032], [4.979, 6.256, 1.546], [8.856, 5.565, 7.624], [3.057, 1.711, 2.865], [7.437, 3.448, 2.676], [9.846, 8.375, 0.085], [9.95, 4.82, 0.221], [3.894, 10.523, 9.582], [5.172, 2.862, 5.572], [5.605, 8.066, 4.414], [0.398, 7.014, 5.167], [6.127, 1.847, 8.314], [1.807, 10.308, 5.802], [9.617, 9.046, 7.657], [8.478, 6.525, 2.844], [10.734, 1.872, 3.809], [9.327, 1.263, 10.272], [3.1, 3.246, 8.444], [10.822, 2.683, 6.679]]}}, "structure_relaxed_by_dft": {"cubic_cell_side_angstrom": 10.886, "positions_angstrom": {"Al": [[1.736, 8.343, 9.141], [6.666, 8.461, 0.66], [4.991, 10.394, 2.078], [4.552, 8.627, 7.077], [5.193, 3.315, 0.621], [7.082, 10.593, 5.89], [1.247, 10.62, 0.867], [3.709, 5.923, 4.968]], "O": [[8.681, 7.485, 7.999], [5.063, 7.781, 0.373], [4.702, 0.804, 3.156], [9.949, 10.335, 9.304], [10.472, 1.808, 8.6], [10.214, 0.094, 3.105], [7.605, 10.599, 4.227], [8.556, 4.801, 1.591], [10.091, 1.235, 5.616], [6.282, 1.202, 6.33], [7.345, 5.749, 6.449], [9.066, 2.517, 3.064], [2.187, 6.735, 9.732], [8.9, 8.593, 2.261], [4.066, 4.796, 8.252], [3.753, 2.802, 1.524], [4.792, 6.389, 3.583], [10.447, 6.054, 6.544], [0.435, 0.968, 10.762], [5.851, 4.575, 1.925], [8.757, 0.357, 0.866], [0.28, 3.396, 4.971], [3.482, 8.836, 8.593], [9.494, 2.997, 0.033], [10.185, 8.541, 5.962], [1.515, 8.621, 4.963], [6.923, 6.974, 1.644], [6.299, 3.444, 7.299], [1.163, 2.386, 2.598], [0.991, 9.5, 7.748], [3.605, 2.746, 4.53], [1.567, 3.502, 7.432], [6.445, 2.833, 4.19], [10.234, 6.639, 3.646], [3.023, 6.263, 1.648], [1.252, 0.951, 7.029], [5.481, 7.318, 7.914], [3.497, 10.039, 6.349], [2.535, 0.132, 1.894], [9.663, 6.729, 0.865], [0.783, 4.924, 0.839], [4.731, 8.995, 3.121], [7.376, 7.617, 4.104], [5.064, 2.588, 9.743], [4.171, 2.144, 7.223], [6.69, 2.453, 1.229], [6.671, 9.915, 1.698], [4.473, 5.015, 0.035], [7.758, 5.11, 3.797], [4.793, 4.766, 5.786], [0.162, 9.311, 1.085], [1.916, 9.865, 10.166], [1.975, 5.957, 4.972], [7.249, 5.278, 8.926], [2.74, 1.11, 9.167], [2.344, 3.639, 10.119], [8.282, 10.179, 7.096], [5.915, 9.233, 5.962], [9.307, 3.711, 7.135], [8.003, 8.724, 10.47], [9.871, 5.302, 9.327], [5.385, 10.842, 8.52], [7.734, 1.511, 9.16], [1.741, 0.683, 4.433], [10.833, 7.988, 9.42], [4.192, 7.456, 5.726], [4.557, 10.503, 0.358]], "Ta": [[5.869, 5.531, 7.695], [8.484, 10.343, 2.611], [0.873, 0.376, 8.847], [2.493, 5.375, 0.039], [4.961, 6.256, 1.54], [8.849, 5.539, 7.603], [3.056, 1.735, 2.878], [7.419, 3.452, 2.671], [9.799, 8.425, 0.059], [9.936, 4.841, 0.212], [3.889, 10.483, 9.571], [5.163, 2.855, 5.56], [5.601, 8.055, 4.414], [0.404, 6.998, 5.135], [6.097, 1.826, 8.29], [1.803, 10.294, 5.795], [9.601, 9.018, 7.646], [8.462, 6.514, 2.811], [10.708, 1.852, 3.791], [9.304, 1.28, 10.25], [3.101, 3.225, 8.435], [10.806, 2.668, 6.662]]}}, "run_times": ["melt and quench on the learned potential PET-MAD-S 1.6 (with VASP's single points, to correct its pressure), 6 runs (97 to 103 atoms): 4,974 to 9,202 s each on 4 vCPUs (AMD EPYC).", "r²SCAN+rVV10 relaxation in VASP, 6 runs (97 to 103 atoms): 317 to 1,463 s each on 16 vCPUs (AMD EPYC, Intel Xeon).", "r²SCAN response to a field in VASP, 4 runs (97 to 103 atoms): 1,115 to 1,754 s each on 16 vCPUs (AMD EPYC, Intel Xeon).", "r²SCAN+rVV10 force constants in VASP, 4 runs (97 to 103 atoms): 601 to 847 s each on 16 vCPUs (AMD EPYC, Intel Xeon).", "r²SCAN+rVV10 elastic constants in VASP, 6 runs (97 to 103 atoms): 662 to 1,397 s each on 16 vCPUs (AMD EPYC, Intel Xeon).", "HSE06 levels in VASP, 4 runs (97 to 103 atoms): 165 to 269 s each on 16 vCPUs (AMD EPYC, Intel Xeon).", "r²SCAN optical spectrum in VASP, 4 runs (97 to 103 atoms): 478 to 1,072 s each on 16 vCPUs (AMD EPYC, Intel Xeon)."]}